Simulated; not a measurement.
{"formula": "Pr4NS3Cl3", "space_group": "P6_3mc", "property": "surface energy and band edges", "of": {"face": "(1 0 -1 0)", "termination": "S, with 2 Cl at 0.55 Å beneath it as cut"}, "method": {"name": "r²SCAN on a slab, with HSE06 for the band edges that are marked so", "program": "our DFT code", "known_error": "In our tests on ten faces, ionisation energies were on average 0.4 eV off in HSE06 and 0.8 in r²SCAN, and up to 1.1 and 1.7 too low (MgO), and seven faces' affinities 0.3 and 0.4 eV off on average, and up to 0.9 and 1.2; the surface energy is untested."}, "notes": ["The band edges are the crystal's own, and leave out the face's states in the gap.", "The cut breaks 6.1 Pr–Cl (2.98 Å) and 6.1 Pr–S (3.24 Å) bonds per nm², for the two new faces together.", "The band edges leave out the 4f levels of Pr, which may really lie in the gap and set the ionisation energy or the affinity.", "The slab is bare and stoichiometric. A learned potential (PET-OMat) chose its cut and starting positions, from which r²SCAN relaxed it, with its middle held. A reconstruction may have been missed.", "The remaining notes are on the crystal's structure and ground state.", "Pr is calculated as trivalent, with its 4f electrons held in the core, so their moment and levels are left out. Its PAW file is pslibrary's, regenerated with an added f projector that was set by agreement with VASP.", "The gap in r²SCAN is usually too narrow, but the 4f levels that are left out, above all Pr's and Tb's, can really lie inside a wide gap, and make the real one narrower still."], "values": {"surface_energy_J_per_m2": 0.34, "ionisation_energy_eV": 6.13, "electron_affinity_eV": 2.71, "ionisation_energy_hse06_eV": 6.51, "electron_affinity_hse06_eV": 2.51, "gap_at_face_eV": 3.29, "empty_surface_states_below_conduction_bottom_eV": 0.13, "tensile_surface_stress_averaged_over_directions_N_per_m": 0.4, "outer_atoms_move_out_from_slab_middle_A": {"S": 0.01}}, "structure": {"cell": {"a": 9.407, "c": 6.938}, "sites": [["Pr", "2b", "1/3", "2/3", 0], ["Pr", "6c", 0.2014, 0.7986, 0.4639], ["N", "2b", "1/3", "2/3", 0.3438], ["S", "6c", 0.4682, 0.5318, 0.743], ["Cl", "6c", 0.1312, 0.8688, 0.0729]], "relaxed_in": "r²SCAN", "starting_structure": "a measured one from the Crystallography Open Database", "slab": {"atoms": 66, "thickness_A": 24.4, "surface_cell": {"a": 6.94, "b": 9.41, "gamma": 90.0}}}, "ground_state": {"method": "r²SCAN", "program": "our DFT code", "energy_above_hull_meV_per_atom": 0, "magnetic_order_without_4f_moments": "none"}, "run_times": {"this_property": ["The learned potential PET-OMat, first guess at the structure, which DFT may not use (22 atoms): 10 s on 4 vCPUs (AMD EPYC).", "The learned potential PET-OMat, screening and relaxations of candidate slabs, 3 runs (at most 128 atoms): from 1.7 min (1 face) to 4.6 min (12 faces) on 16 vCPUs (AMD EPYC), summing to 8.2 min.", "Our DFT code, r²SCAN relaxation in a fixed cell, 6 runs (cell with vacuum): from 29 s (44 atoms, 6 k-points, 5 steps) to 2.2 min (132 atoms, 3 k-points, 6 steps) on 16 vCPUs, summing to 7.5 min.", "Our DFT code, r²SCAN single point, 7 runs (cell with vacuum): from 23 s (44 atoms, 9 k-points) to 2.1 min (110 atoms, 6 k-points) on 16 vCPUs, summing to 6.3 min.", "Our DFT code, r²SCAN single point, 5 runs: from 19 s (22 atoms, 3×3×3 k-mesh) to 63 s (66 atoms, 2 k-points, cell with vacuum) on 4 vCPUs (Intel Xeon), summing to 3.0 min.", "Our DFT code, r²SCAN single point with band energies, 3 runs (cell with vacuum): from 73 s (66 atoms, 9 k-points, bands at 14 k-points) to 3.1 min (132 atoms, 3 k-points, bands at 10 k-points) on 16 vCPUs (AMD EPYC), summing to 7.2 min.", "Our DFT code, r²SCAN single point with band energies, 2 runs (22 atoms, bands at 1 k-point): 20 s (12 k-points) and 25 s (3×3×3 k-mesh) on 4 vCPUs (Intel Xeon).", "Our DFT code, HSE06 single point with band energies (22 atoms, 12 k-points, bands at 6 k-points): 3.7 min on 16 vCPUs (AMD EPYC).", "Our DFT code, HSE06 single point, 2 runs (cell with vacuum): 11 min (44 atoms, 4 k-points) and 19 min (66 atoms, 2 k-points) on 16 vCPUs (AMD EPYC).", "Our DFT code, HSE06 single point (88 atoms, 2 k-points, cell with vacuum): 17 min on 32 vCPUs (AMD EPYC).", "Together these used 26 vCPU-hours.", "These runs were for 3 cuts of its faces together."]}}